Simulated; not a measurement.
{"subject": "A step of wet etching: the Zr–O bond of Zr(OH)₃–OZr(OH)₃, attacked in water by H₃O⁺ (hydrolysis), with 1 further water molecule", "context": "The cluster is a free molecule that stands for one site of ZrO₂, with no lattice to hold it. A metal starts with at most four neighbours here, fewer than it has in many solids, and so may react far more easily than its film. Its levels include its uptake of water, which is taken to be fast, so they aren't like for like with a nonmetal's. It can take up only the case's own few waters, which it shares with any second metal, so it may still have too few. The etchant is met in acid baths. Clusters and etchants are crossed systematically, so this needn't be a workable etch, and one step's rate isn't a film's etch rate.", "cluster_smiles": "[OH][Zr]([OH])([OH])[O:2][Zr:1]([OH])([OH])[OH]", "etchant_smiles": "[OH3+:3]", "numbered_atoms": "1 is the centre, 2 leaves it, and 3 or an atom like it attacks. Protons on N, O, S and halogens are free to move, so the names are of the starting forms.", "total_charge": 1, "method": {"search": "A learned potential (OrbMol-v2), with a correction for the solvent that we fitted to DFT, searched at random for the complexes, intermediates and saddles, with protons passing directly or by way of the other molecules. It kept only paths on which the named etchant breaks the named bond, though a water may bind the centre too, and which leave the cluster's other bonds whole. So an attack by another of the molecules, on another bond or on a capping group may be faster. It also left out structures with a further bridge to a metal, which can be much lower. Most of that search ran on a quicker network that we taught to copy the potential, which then refined the lowest. A second search tried more of the waters on each metal, and other ways of sharing them and their protons, at the minima and saddles of the likelier paths, and a third did so again at those that then seemed to decide the barrier. DFT converged those that seemed clearly lower, and ωB97M-V chose among them. B3LYP-D4 binds each of a metal's ligands about 10 kJ/mol more weakly than ωB97M-V. That, and its liking for H₃O⁺, were then allowed for in choosing those forms, the paths and the side wells. All structures are closed shells, so no path by way of radicals, or of the solid's own electrons and holes, was searched.", "structures_and_vibrations": "B3LYP-D4 in PySCF, in a C-PCM continuum of water with SMD's radii (but at least 2 Å for metals), then converged the lowest candidates, followed each saddle downhill to both its ends by relaxations in short steps, and gave the vibrations, by differences of its forces. Its basis is def2-SVP on H to F, and def2-TZVP on heavier atoms without the main groups' f functions, with diffuse functions on N, chalcogens and halogens. Every structure, vibration and energy here is from DFT or beyond. ", "energies": "Final energies are single points by PySCF, in the def2-TZVPD basis with density fitting, in SMD's continuum of water at 25 °C, with SMD18's radii for Br and I and at least 2 Å for each metal. Elements past Kr have def2's scalar-relativistic core potentials, and there is no other relativity, no spin–orbit coupling and no counterpoise correction. The second continuum is C-PCM, with 1.2 times the van der Waals radii (1.32 Å for H, and at least 2.4 Å for metals) and no surface tensions. The values in a vacuum are on the same structures. There most ions with two or more negative charges don't bind their last electrons, which only the basis holds in. CCSD(T) is a composite estimate of its basis limit in a vacuum, with ωB97M-V's solvation energy added: Hartree–Fock in quadruple zeta, MP2's correlation extrapolated from triple and quadruple zeta (both by PySCF), and Psi4's DLPNO-CCSD(T) less its local MP2 in triple zeta, with its normal cut-offs, but for a tight one on pairs and looser ones on triples. The bases are jun-cc-pV(n+d)Z for H, B to F and Al to Cl, cc-pwCVnZ for the d block, and aug-cc-pwCVnZ less its highest diffuse shell for the heavier p block, with core potentials from Cu on. The d block's outer cores and the heavier p block's d shells are correlated, and other cores are frozen. On 14 small reactions of ours, the local approximation was 0.014 eV (0.6% of their mean size) from canonical CCSD(T) on average, and at most 0.04 eV (3%), and bound every complex a little too weakly.", "charges_and_bond_orders": "Charges, Wiberg's bond orders (both in intrinsic atomic orbitals) and frontier levels are ωB97M-V's in SMD. Atoms are numbered by their lines in that point's own structure, and angles are in degrees.", "free_energies": "A free energy adds to each method's energy the zero-point and thermal terms of a rigid rotor and harmonic oscillator, with Grimme's free-rotor entropy for soft modes, at 1 mol/L. Each state is the lowest arrangement that was found for it, with no symmetry number or entropy of conformers, so values are for one bond. Changes of conformer and of hydrogen bonds, the moves of protons away from an intermediate's centre or within the reactants' and products' complexes, and a metal's uptake of water are all taken to be fast.", "barriers_and_rates": "The barrier is the largest rise in free energy along the path, from the separate reactants, their complex, or any intermediate that is reached before that rise's top. B3LYP-D4, with estimated thermal terms, judges which minima off the path are so reached. But where such a minimum seemed deep enough to raise the barrier, and its way in lay within about 30 kJ/mol of that top, ωB97M-V at 25 °C settles it for all methods. Every method's barrier is along the path that is lowest by ωB97M-V, which needn't be its own lowest. Rates are Eyring's, with no tunnelling or recrossing. The continuum is that of pure water at 25 °C at every temperature, which is a rough stand-in for a hot or concentrated bath, and its own entropy is counted in the energy. Bringing molecules together costs a gas's entropy here, so a barrier from the separate reactants probably grows too fast with temperature, by roughly 15 kJ/mol in 100 K, and these rates give no reliable activation energy."}, "known_errors": "These calculations missed their check against measurements, in every method. On 31 measured rates of molecules in water, ωB97M-V's barriers are 13 kJ/mol (17%) off on average, which is over a hundredfold in rate. It orders 49 of 53 clearly different pairs of molecules' rates rightly, but its differences are about as far off as the measured ones are large. Against 19 etch rates of Si, Ge and their compounds, each taken as one site's barrier, it's 27 kJ/mol (30%) off, and orders only 16 of 21 clear pairs rightly, so it doesn't predict selectivities. Its 22 activation energies are 30 kJ/mol (51%) too low on average. No molecule tested an oxidation, fluoride's attack on Si, or any bond of Si or Ge but Si–O, and nothing tested HfO₂, ZrO₂, a low-k film or any III–V compound but AlN. For metals, ωB97M-V's barriers are 15 kJ/mol (29%) too low on average for eight exchanges on dissolved Al and Ga. Against nine etch rates of metals' oxides they are 44 (54%) too low, and order only 8 of 14 clear pairs rightly. The continuum alone hydrates a small ion too weakly, so with few waters the separate reactants lie too high, by tens of kJ/mol where there are none, and the levels above them are too low. The barrier can still be much higher, with so little water to carry a proton or hydrate the group that leaves. Water's own path also runs in such a bath, so a barrier above water's doesn't mean that this etchant slows the step. In our own tests, three new searches in place of the one, with an earlier and less thorough way of following them up, moved 102 barriers by 4 kJ/mol (6%) on average, 13 of them by over 10, and by at most 26. Converging and vibrating the structures again in a triple-zeta basis on every atom moved 21 smaller cases' barriers by 1.2 kJ/mol (1.4%) on average, and by at most 4. The forces leave out the grid's response. Adding it, on a finer grid, moved 34 structures' free energies by 0.3 kJ/mol on average (0.4% of a typical barrier), and by at most 3.", "separate_reactants": {"about": "The zero of every level is the cluster alone at 1 mol/L, and the etchant together with its waters at 1 mol/L, each in the continuum. Its metal has taken up no more water there, so the other levels include any that it then binds.", "cluster": {"centre": "Zr6", "centre's_charge": 1.84, "centre's_neighbours": [{"atoms": "Zr6–O5", "group": "O(Zr), which leaves", "length_ang": 1.965, "bond_order": 0.93, "charge": -0.84, "hydrogen_bonds_accepted": 0}, {"atoms": "Zr6–O7", "group": "OH", "length_ang": 2.01, "bond_order": 0.8, "charge": -0.86, "hydrogen_bonds_accepted": 1, "angle_from_the_leaving_atom": 103}, {"atoms": "Zr6–O8", "group": "OH", "length_ang": 1.994, "bond_order": 0.86, "charge": -0.87, "hydrogen_bonds_accepted": 0, "angle_from_the_leaving_atom": 111}, {"atoms": "Zr6–O9", "group": "OH", "length_ang": 1.986, "bond_order": 0.89, "charge": -0.86, "hydrogen_bonds_accepted": 0, "angle_from_the_leaving_atom": 114}], "highest_filled_eV": -10.892, "lowest_empty_eV": 0.507}, "etchant_with_its_waters": {"molecules": "H₃O⁺ + H₂O", "highest_filled_eV": -13.067}}, "mechanism": "hydrolysis, in which the metal's uptake of water isn't counted as a step of its own", "lowest_path_found": [{"point": "the reactants' complex", "molecules": "Zr₂H₁₁O₉⁺", "free_energy_at_25_C_kJ_per_mol": {"ωB97M-V": -79.0, "PBE0-D3(BJ)": -63.1, "r²SCAN-D4": -69.0, "LC-ωPBE-D3(BJ)": -73.2, "ωB97M-V in C-PCM": -99.6}, "energy_without_thermal_terms_by_ωB97M-V_kJ_per_mol": -147.8, "centre": "Zr6", "centre's_charge": 1.73, "centre's_neighbours": [{"atoms": "Zr6–O5", "group": "O(Zr), which leaves", "length_ang": 1.995, "bond_order": 0.86, "charge": -0.82, "hydrogen_bonds_accepted": 0}, {"atoms": "Zr6–O7", "group": "OH", "length_ang": 1.983, "bond_order": 0.91, "charge": -0.83, "hydrogen_bonds_accepted": 0, "angle_from_the_leaving_atom": 102}, {"atoms": "Zr6–O8", "group": "OH", "length_ang": 1.978, "bond_order": 0.93, "charge": -0.83, "hydrogen_bonds_accepted": 0, "angle_from_the_leaving_atom": 104}, {"atoms": "Zr6–O9", "group": "OH₂", "length_ang": 2.329, "bond_order": 0.3, "charge": -0.72, "hydrogen_bonds_accepted": 0, "angle_from_the_leaving_atom": 85}, {"atoms": "Zr6–O10", "group": "OH₂", "length_ang": 2.326, "bond_order": 0.31, "charge": -0.72, "hydrogen_bonds_accepted": 0, "angle_from_the_leaving_atom": 87}, {"atoms": "Zr6–O11", "group": "OH₂", "length_ang": 2.332, "bond_order": 0.29, "charge": -0.71, "hydrogen_bonds_accepted": 0, "angle_from_the_leaving_atom": 158}], "imaginary_modes_counted_as_real_per_cm": ["137i"]}, {"point": "saddle 1", "what": "Between the two ends of its descents, Zr6–O5 breaks.", "unstable_mode_per_cm": "106i", "that_mode_mostly_changes": ["O5–Zr6"], "free_energy_at_25_C_kJ_per_mol": {"ωB97M-V": -24.2, "PBE0-D3(BJ)": -15.4, "r²SCAN-D4": -17.9, "LC-ωPBE-D3(BJ)": -22.4, "ωB97M-V in C-PCM": -25.7}, "energy_without_thermal_terms_by_ωB97M-V_kJ_per_mol": -89.3, "centre": "Zr6", "centre's_charge": 1.8, "centre's_neighbours": [{"atoms": "Zr6–O5", "group": "OH(Zr), which leaves", "length_ang": 3.061, "bond_order": 0.07, "charge": -0.84, "hydrogen_bonds_accepted": 0}, {"atoms": "Zr6–O7", "group": "OH", "length_ang": 2.003, "bond_order": 0.83, "charge": -0.84, "hydrogen_bonds_accepted": 1, "angle_from_the_leaving_atom": 63}, {"atoms": "Zr6–O8", "group": "OH", "length_ang": 1.962, "bond_order": 0.97, "charge": -0.81, "hydrogen_bonds_accepted": 0, "angle_from_the_leaving_atom": 173}, {"atoms": "Zr6–O9", "group": "OH₂", "length_ang": 2.236, "bond_order": 0.38, "charge": -0.72, "hydrogen_bonds_accepted": 0, "angle_from_the_leaving_atom": 81}, {"atoms": "Zr6–O10", "group": "OH", "length_ang": 1.976, "bond_order": 0.93, "charge": -0.82, "hydrogen_bonds_accepted": 0, "angle_from_the_leaving_atom": 80}, {"atoms": "Zr6–O11", "group": "OH₂", "length_ang": 2.26, "bond_order": 0.35, "charge": -0.71, "hydrogen_bonds_accepted": 0, "angle_from_the_leaving_atom": 85}]}, {"point": "the products' complex", "molecules": "ZrH₇O₅⁺ + ZrH₄O₄", "free_energy_at_25_C_kJ_per_mol": {"ωB97M-V": -25.4, "PBE0-D3(BJ)": -21.4, "r²SCAN-D4": -20.3, "LC-ωPBE-D3(BJ)": -26.0, "ωB97M-V in C-PCM": -24.7}, "energy_without_thermal_terms_by_ωB97M-V_kJ_per_mol": -90.2, "centre": "Zr6", "centre's_charge": 1.83, "centre's_neighbours": [{"atoms": "Zr6–O5", "group": "OH(Zr), which leaves", "length_ang": 3.807, "bond_order": 0, "charge": -0.85, "hydrogen_bonds_accepted": 0}, {"atoms": "Zr6–O7", "group": "OH", "length_ang": 1.976, "bond_order": 0.93, "charge": -0.83, "hydrogen_bonds_accepted": 0}, {"atoms": "Zr6–O8", "group": "OH", "length_ang": 1.953, "bond_order": 0.99, "charge": -0.8, "hydrogen_bonds_accepted": 0}, {"atoms": "Zr6–O9", "group": "OH₂", "length_ang": 2.212, "bond_order": 0.4, "charge": -0.72, "hydrogen_bonds_accepted": 0}, {"atoms": "Zr6–O10", "group": "OH", "length_ang": 1.999, "bond_order": 0.83, "charge": -0.83, "hydrogen_bonds_accepted": 1}, {"atoms": "Zr6–O11", "group": "OH₂", "length_ang": 2.254, "bond_order": 0.35, "charge": -0.72, "hydrogen_bonds_accepted": 0}]}], "barrier": {"at_25_C_kJ_per_mol": {"ωB97M-V": 54.7, "PBE0-D3(BJ)": 47.7, "r²SCAN-D4": 51.1, "LC-ωPBE-D3(BJ)": 50.7, "ωB97M-V in C-PCM": 74.9}, "range_over_the_methods_kJ_per_mol": 27.2, "that_range_as_percent_of_ωB97M-V's_barrier": 50, "by_ωB97M-V_it_runs": "from the reactants' complex to saddle 1", "its_parts_by_ωB97M-V_kJ_per_mol": {"energy_in_a_vacuum": 65.4, "the_continuum": -6.9, "zero_point_energy": -5.7, "thermal_enthalpy": -2.6, "minus_T_times_entropy": 4.5}, "the_same_rise_by_the_structures'_B3LYP-D4_kJ_per_mol": 49.3}, "rates": [{"celsius": 25, "barrier_by_ωB97M-V_kJ_per_mol": 54.7, "log10_of_the_rate_per_second_with_1_mol_per_L_of_etchant": {"ωB97M-V": 3.2, "PBE0-D3(BJ)": 4.4, "r²SCAN-D4": 3.8, "LC-ωPBE-D3(BJ)": 3.9, "ωB97M-V in C-PCM": -0.3}}, {"celsius": 80, "barrier_by_ωB97M-V_kJ_per_mol": 55.7, "log10_of_the_rate_per_second_with_1_mol_per_L_of_etchant": {"ωB97M-V": 4.6, "PBE0-D3(BJ)": 5.7, "r²SCAN-D4": 5.2, "LC-ωPBE-D3(BJ)": 5.2, "ωB97M-V in C-PCM": 1.7}}, {"celsius": 160, "barrier_by_ωB97M-V_kJ_per_mol": 57.4, "log10_of_the_rate_per_second_with_1_mol_per_L_of_etchant": {"ωB97M-V": 6.0, "PBE0-D3(BJ)": 6.9, "r²SCAN-D4": 6.5, "LC-ωPBE-D3(BJ)": 6.5, "ωB97M-V in C-PCM": 3.7}}], "net_reaction": {"about": "That bond's reaction with the neutral reagent, between separate molecules in the continuum with no explicit water, each at 1 mol/L but for water, which is pure. Against eight measured equilibria, ωB97M-V's net reactions are 28 kJ/mol (109%) too favourable for the four in which HF replaces a borate's OH, and 6 (47%) off on average for the rest.", "smiles": "O + [OH][Zr]([OH])([OH])[O][Zr]([OH])([OH])[OH] >> [OH][Zr]([OH])([OH])[OH] + [OH][Zr]([OH])([OH])[OH]", "free_energy_at_25_C_kJ_per_mol": {"ωB97M-V": 3.5, "PBE0-D3(BJ)": 7.0, "r²SCAN-D4": 6.9, "LC-ωPBE-D3(BJ)": 4.0, "CCSD(T)": 14.0, "ωB97M-V in C-PCM": -0.5}, "energy_without_thermal_terms_by_ωB97M-V_kJ_per_mol": 39.0}, "starts_in_the_search": 10397, "doubts": ["Some of these results are doubtful; see the notes after them."], "series": ["M(OH)₃–OM(OH)₃, in which what changes is the element M", "Zr(OH)₃–OZr(OH)₃ with each etchant"], "structures_ang": {"the separate cluster": ["O -2.193 0.197 0.410", "Zr -0.830 1.626 0.613", "O -0.705 2.315 2.484", "O -1.152 3.175 -0.607", "O 0.803 0.642 0.095", "Zr 1.154 -1.198 -0.498", "O -0.678 -2.026 -0.481", "O 2.355 -2.143 0.782", "O 2.017 -1.304 -2.283", "H -1.859 -0.671 0.086", "H -0.730 1.782 3.292", "H -1.416 3.128 -1.537", "H -1.011 -2.685 -1.108", "H 2.250 -2.194 1.743", "H 1.997 -0.644 -2.992"], "the reactants' complex": ["O 2.688 -0.757 -0.222", "Zr 2.120 1.163 -0.453", "O 3.464 2.560 -0.060", "O 1.249 1.178 -2.270", "O 0.537 1.200 0.690", "Zr -1.104 0.076 0.845", "O -1.107 -0.383 2.774", "O -2.585 1.387 0.853", "O -1.107 0.119 -1.484", "O 0.274 -1.756 0.449", "O -2.633 -1.595 0.287", "H 3.508 -1.088 0.172", "H 3.490 3.267 0.600", "H 1.296 1.875 -2.940", "H -0.606 -0.989 3.336", "H -3.099 1.875 0.197", "H -0.295 0.498 -1.922", "H -2.406 -2.520 0.477", "H 1.216 -1.528 0.209", "H -0.014 -2.437 -0.180", "H -3.537 -1.465 0.619", "H -1.349 -0.680 -1.977"], "saddle 1": ["O 0.135 0.648 -2.431", "Zr 1.495 -0.522 -1.545", "O 0.482 -2.194 -1.071", "O 3.125 -0.816 -2.606", "O 1.807 0.341 0.205", "Zr -0.939 0.570 1.539", "O -0.023 2.288 1.067", "O -2.665 0.956 2.387", "O -1.002 -1.593 0.975", "O 0.160 0.076 3.106", "O -1.729 0.656 -0.576", "H 0.240 1.293 -3.145", "H 0.679 -3.110 -1.314", "H -1.096 0.750 -1.350", "H -0.315 2.865 0.346", "H -3.286 1.671 2.175", "H -0.463 -1.914 0.179", "H 4.057 -0.601 -2.452", "H 0.997 -0.393 3.225", "H 1.544 1.259 0.417", "H -2.379 -0.018 -0.832", "H -0.823 -2.211 1.702"], "the products' complex": ["O 0.834 -2.075 -0.827", "Zr 1.656 -0.447 -1.703", "O 3.033 -0.897 -3.038", "O 0.073 0.523 -2.462", "O 2.299 0.672 -0.226", "Zr -1.071 0.643 1.545", "O -2.872 1.341 1.964", "O -0.365 0.278 3.329", "O -0.764 -1.504 1.108", "O 0.217 2.059 0.969", "O -1.759 0.537 -0.599", "H 0.821 -2.972 -1.192", "H 3.977 -0.680 -3.054", "H -0.118 0.794 -3.371", "H -3.264 1.358 2.850", "H -0.081 -0.291 4.053", "H -0.515 -2.056 1.868", "H -1.105 0.557 -1.367", "H -0.034 2.801 0.397", "H 1.651 1.238 0.260", "H -2.454 -0.098 -0.835", "H -0.160 -1.780 0.331"]}, "notes_on_the_results": {"doubts": ["For the reactants' complex: a further imaginary mode of 137i cm⁻¹ remained, though it was pushed along that mode and relaxed again."]}, "run_times": ["search by a learned potential (OrbMol-v2) plus a model of solvation, 5 runs (7 to 22 atoms): 55 to 1,386 s each on 16 vCPUs (AMD EPYC, Intel Xeon).", "convergence of saddles, with the descents to their ends, by B3LYP-D4 in C-PCM water, in PySCF (22 atoms): 1,074 s on 8 vCPUs (AMD EPYC).", "relaxation of the lowest candidates by B3LYP-D4 in C-PCM water, in PySCF, 4 runs (15 to 22 atoms): 233 to 662 s each on 8 vCPUs (AMD EPYC, Intel Xeon).", "vibrations by B3LYP-D4 in C-PCM water, in PySCF, 4 runs (15 to 22 atoms): 340 to 933 s each on 16 vCPUs (AMD EPYC, Intel Xeon).", "def2-TZVPD single points in PySCF, in four functionals in SMD water, and in ωB97M-V also in C-PCM and a vacuum, 7 runs (3 to 22 atoms): 18 to 933 s each on 4 vCPUs (AMD EPYC).", "search by a learned potential (OrbMol-v2) plus a model of solvation, 3 runs (3 to 9 atoms): 10 to 228 s each on 4 vCPUs (AMD EPYC).", "relaxation of the lowest candidates by B3LYP-D4 in C-PCM water, in PySCF, 3 runs (3 to 9 atoms): 15 to 136 s each on 4 vCPUs (AMD EPYC).", "vibrations by B3LYP-D4 in C-PCM water, in PySCF, 3 runs (3 to 9 atoms): 7 to 128 s each on 4 vCPUs (AMD EPYC)."]}